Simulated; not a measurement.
{"formula": "NaPdAlF6", "space_group": "P-31c", "property": "relaxed structure and formation energy", "method": {"name": "r²SCAN", "program": "dft", "known_error": "On oxides and halides in our tests, it missed measured formation enthalpies by 0.07 eV per atom and volumes by 1% on average. Its competing phases and elements may have used any of our builds. Put on one zero, their energies agreed within 0.13 meV per atom in nine of ten, but about one magnetic run in fifty ended in another state."}, "notes": ["A learned potential took the relaxation's first steps, and DFT finished it. No distortion of lower symmetry was looked for, except any that an order of spins or orbitals brings, so the crystal may be unstable against one.", "The hull is built from a list of measured and predicted phases of these elements, in the same method. Most of those were relaxed by a learned potential and then loosely by DFT, which in a few left the potential's cell as it was.", "In our tests the cohesive energies of 22 transition metals missed by 0.4 eV per atom on average, and a compound carries its elements' errors in proportion.", "The formation energy is relative to bcc Na, fcc Pd (ferromagnetic in r²SCAN, unlike the real metal; the moments lower that metal by about 10 meV per Pd atom), fcc Al and F₂ molecules.", "Our list of phases has no other structure of this formula, so none was compared.", "r²SCAN can choose the wrong magnetic order, or give one to a crystal that really has none."], "caution": "Some of these results are doubtful; see the notes after them.", "structure": {"cell": {"a": 5.323, "c": 9.26}, "sites": [["Na", "2b", 0, 0, 0], ["Pd", "2c", "1/3", "2/3", 0.25], ["Al", "2d", "2/3", "1/3", 0.25], ["F", "12i", 0.0514, 0.385, 0.6394]], "relaxed_in": "r²SCAN", "before_relaxation": {"source": "a calculated one from the Alexandria database", "space_group": "P-31c", "cell": {"a": 5.394, "c": 9.564}, "sites": [["Na", "2b", 0, 0, 0], ["Pd", "2c", "1/3", "2/3", 0.25], ["Al", "2d", "2/3", "1/3", 0.25], ["F", "12i", 0.0515, 0.386, 0.6413]]}}, "values": {"formation_energy_eV_per_atom": -2.852, "energy_above_hull_meV_per_atom": 28, "cohesive_energy_eV_per_atom": 4.41, "band_gap_eV": 2.39, "gap_is_direct": false, "least_direct_gap_eV": 2.74, "density_g_per_cm3": 3.95, "volume_Å3_per_atom": 12.62, "magnetic_order": "ferromagnetic", "kind_of_order_is_decided_in_this_method": false, "net_moment_μB_per_formula_unit": 2.0, "dimensions_of_bonding": 3, "is_polar": false, "nearest_neighbours_Å": {"Al–F": 1.82, "Pd–F": 2.18, "Na–F": 2.32}, "neighbours": {"Na": "6 F at 2.32 Å [NaF₆ octahedron]", "Pd": "6 F at 2.18 Å [PdF₆ octahedron, angles 71 to 100°]", "Al": "6 F at 1.82 Å [AlF₆ octahedron]", "F": "1 Al at 1.82 Å, 1 Pd at 2.18 Å and 1 Na at 2.32 Å"}, "shortest_distances_of_other_pairs_Å": {"Pd–Al": 3.07, "Na–Pd": 3.85, "Na–Al": 3.85}, "lowest_mixture_of_other_formulas": [{"formula": "Na5Al3F14", "space_group": "P4/mnc", "share_of_atoms": 0.489, "formation_energy_eV_per_atom": -3.521, "structure_is_from": "the Materials Project"}, {"formula": "PdF2", "space_group": "Pa-3", "share_of_atoms": 0.333, "formation_energy_eV_per_atom": -1.412, "structure_is_from": "the Materials Project"}, {"formula": "AlF3", "space_group": "R-3c", "share_of_atoms": 0.178, "formation_energy_eV_per_atom": -3.87, "structure_is_from": "the Materials Project"}], "energy_above_that_mixture_meV_per_atom": 28}, "notes_on_the_results": {"notes": ["The lowest orders that were compared lie within 1 meV per magnetic atom of each other, so in this method the crystal would order only below about 10 K, if at all, unless other pairs of spins couple more strongly.", "Through its 6 F, Na shares corners with 6 Pd and 6 Al. Through its 6 F, Pd shares edges with 3 Al, and corners with 6 Na. Through its 6 F, Al shares edges with 3 Pd, and corners with 6 Na.", "The PdF₂ in the mixture lies 2 meV per atom below its usual form, which is in space group P4_2/mnm (COD 2310524).", "The magnetic order is undecided, since the lowest states are too close to rank with confidence.", "The band gap runs from the top of the valence bands at Γ in the majority spin to the bottom of the conduction bands at M in the other. The least direct gap within one spin lies at M.", "Without a U, the gap in r²SCAN of a compound with moments on an open d shell can be several times too narrow."]}, "run_times": {"relaxation_and_ground_state": ["The learned potential PET-MAD, first guess at the structure, which DFT may not use (18 atoms): 14 s on 4 vCPUs (Intel Xeon).", "r²SCAN single point, 6 runs (18 atoms): from 6 s (48 k-points, spin-polarised, light settings) to 18 s (96 k-points, spin-polarised, light settings) on 4 vCPUs (Intel Xeon), summing to 73 s.", "r²SCAN single point, 6 runs (spin-polarised): from 7 s (36 atoms, 24 k-points, light settings) to 18 s (36 atoms, 48 k-points, light settings) on 16 vCPUs, summing to 71 s.", "r²SCAN relaxation (18 atoms, 48 k-points, spin-polarised, 6 steps): 8 s on 16 vCPUs (Intel Xeon).", "r²SCAN single point with band energies, 2 runs (18 atoms, 196 k-points, spin-polarised): 10 s (bands at 9 k-points) and 11 s (bands at 53 k-points) on 16 vCPUs (Intel Xeon).", "Together these used 32 vCPU-minutes."]}}